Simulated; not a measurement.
{"formula": "LaCr4Al8", "space_group": "I4/mmm", "property": "surface energy and work function", "of": {"face": "(1 1 0)", "termination": "half a plane of LaCr2, with 2 Al at 1.48 Å beneath it as cut"}, "method": {"name": "r²SCAN on a slab", "program": "dft", "known_error": "In our r²SCAN tests on four faces of Fe and Ni, work functions were 0.25 to 1.0 eV too low, and Fe's mean surface energy matched measurement; other magnets' are untested."}, "notes": ["The slab was started in the crystal's magnetic order, and no other was tried at the face.", "The surface stress is rough: in our test on one face of a metal, it went from 0.8 to 1.9 N/m with the mesh and the thickness.", "The moments are sizes, for each element's outermost atoms, however deep those lie. Each is within a sphere whose radius is about 0.4 of its atom's shortest bond, so a change in that bond at the face changes the value by that alone.", "The cut leaves half of one plane on each side, and a face that ends in a whole plane can have very different values.", "The cut breaks 23.6 Cr–Al (2.64 to 2.80 Å), 17.7 La–Al (3.22 to 3.35 Å), 11.8 La–Cr (3.49 Å) and 5.9 Al–Al (2.97 Å) bonds per nm², for the two new faces together.", "The slab is bare and stoichiometric. A learned potential (PET-OMat) chose its cut and starting positions, from which r²SCAN relaxed it. A reconstruction may have been missed, and no other thickness was tried.", "The remaining notes are on the crystal's structure and ground state.", "r²SCAN puts the magnetic metals Cr, Fe and Co too low in energy beside many of their compounds, so one that has been made can seem unstable, most of all where that element is among its competing phases.", "r²SCAN can give a metal moments that are too large, or that the real one lacks, and can choose the wrong order."], "structure": {"cell": {"a": 9.152, "c": 5.23}, "sites": [["La", "2a", 0, 0, 0], ["Cr", "8f", 0.25, 0.25, 0.25], ["Al", "8i", 0.3519, 0, 0], ["Al", "8j", 0.2709, 0.5, 0]], "relaxed_in": "r²SCAN", "starting_structure": "a calculated one from the Materials Project", "slab": {"atoms": 52, "thickness_A": 12.9, "surface_cell": {"a": 5.23, "b": 12.94, "gamma": 90.0}}}, "values": {"surface_energy_J_per_m2": 1.77, "work_function_eV": 3.33, "tensile_surface_stress_averaged_over_directions_N_per_m": 0.6, "outer_atoms_move_out_from_slab_middle_A": {"La": -0.07, "Cr": -0.12}, "moment_within_spheres_of_topmost_atoms_μB": {"Cr": 3.52}, "their_moment_within_spheres_in_the_crystal_μB": {"Cr": 3.02}}, "ground_state": {"method": "r²SCAN", "program": "dft", "energy_above_hull_meV_per_atom": 9, "magnetic_order": "antiferromagnetic"}, "notes_on_the_results": {"notes": ["Another cut of this face gives 1.62 J/m², as the mean of its two sides.", "Another cut of this face gives 1.72 J/m², as the mean of its two sides."]}, "run_times": {"this_property": ["The learned potential PET-OMat, first guess at the structure, which DFT may not use (26 atoms): 9 s on 4 vCPUs (Intel Xeon).", "The learned potential PET-OMat, screening and relaxations of candidate slabs, 4 runs: from 39 s (at most 96 atoms, 1 face) to 2.5 min (at most 200 atoms, 6 faces) on 16 vCPUs (Intel Xeon), summing to 5.5 min.", "r²SCAN relaxation in a fixed cell, 6 runs (spin-polarised, cell with vacuum): from 87 s (52 atoms, 21 k-points, 7 steps) to 13 min (78 atoms, 16 k-points, 5 steps) on 16 vCPUs (Intel Xeon), summing to 22 min.", "r²SCAN single point, 7 runs (spin-polarised): from 76 s (52 atoms, 55 k-points, cell with vacuum) to 7.7 min (78 atoms, 36 k-points, cell with vacuum) on 16 vCPUs, summing to 21 min.", "r²SCAN single point (26 atoms, 528 k-points, spin-polarised): 5 s on one H100 GPU.", "r²SCAN single point (26 atoms, 605 k-points, spin-polarised): 8.0 min on 4 vCPUs (Intel Xeon 6975P-C).", "Together these used 14 vCPU-hours and 5 s of an H100.", "These runs were for 6 cuts of its faces together."]}}